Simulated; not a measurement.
{"formula": "Co4AuSe8", "space_group": "F-43m", "property": "electric field gradients and quadrupole couplings", "method": {"name": "r²SCAN", "program": "dft", "known_error": "In our tests on 74 crystals, 83 quadrupole couplings of various elements lay typically 10% from the measured ones, and within 25% four times in five, though small ones can be far off."}, "notes": ["The gradients are for atoms at rest. Vzz is the tensor's principal value of largest size. A coupling is the size of eQVzz/h, for the isotope's tabulated quadrupole moment Q (Stone, IAEA, INDC(NDS)-0833, 2021). A site's number counts its element's sites in the structure's order.", "Spin–orbit coupling is left out, which can move the gradients at and beside Au. In our tests it moved some heavy elements' by next to nothing, and Bi's in Bi₂Se₃ by over half."], "caution": "Some of these results are doubtful; see the notes after them.", "structure": {"cell": {"a": 10.058}, "sites": [["Co", "16e", 0.3782, 0.3782, 0.3782], ["Au", "4a", 0, 0, 0], ["Se", "16e", 0.1418, 0.1418, 0.1418], ["Se", "16e", 0.612, 0.612, 0.612]], "relaxed_in": "r²SCAN", "starting_structure": "a calculated one from the Alexandria database"}, "values": {"sites": {"Co": {"Vzz_1e21_V_per_m2": -0.35, "asymmetry": 0.0, "Vzz_axis": "along ⟨111⟩", "isotope": "59Co", "quadrupole_coupling_size_MHz": 3.51, "highest_NQR_line_MHz": 0.753}, "Au": {"Vzz_1e21_V_per_m2": 0.0}, "Se1": {"Vzz_1e21_V_per_m2": 10.9, "asymmetry": 0.0}, "Se2": {"Vzz_1e21_V_per_m2": -1.41, "asymmetry": 0.0}}}, "ground_state": {"method": "r²SCAN", "program": "dft", "energy_above_hull_meV_per_atom": 47, "magnetic_order": "none"}, "notes_on_the_results": {"notes": ["Among the atoms of Co, Vzz lies along 4 different directions.", "By Löwdin's projections, Co's d orbitals hold 7.83 electrons, and dxy + dx²−y² − (dxz + dyz)/2 − dz² is +0.04, with z along the axis of Vzz. These counts move charge from anions to cations, so they compare only between sites with like neighbours, and to about 0.03 electron. A positive imbalance makes Vzz more positive, but uneven p orbitals, which aren't counted, often outweigh it.", "At Se1 and Se2, a coarser mesh of k-points may change the gradient by up to a quarter, or by 0.04 × 10²¹ V/m² where it is small."]}, "run_times": {"this_property": ["r²SCAN single point with electric field gradients, 2 runs (13 atoms): 36 s (7×7×7 k-mesh) and 60 s (9×9×9 k-mesh) on 4 vCPUs (Intel Xeon).", "r²SCAN single point (13 atoms, 7×7×7 k-mesh): 39 s on 4 vCPUs (Intel Xeon).", "Together these used 9.0 vCPU-minutes."]}}